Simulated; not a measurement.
{"formula": "ZnCr2F12", "space_group": "P-1", "property": "phonon spectrum", "method": {"name": "harmonic phonons by finite displacements in r²SCAN+U+rVV10", "program": "The DFT code for the forces and phonopy 4.13 for the interpolation, with our own scripts for the force constants and sums", "known_error": "In our tests of r²SCAN on magnetic insulators, mostly with a U, the highest optical frequency at Γ, without any longitudinal shift, was typically 1% from the measured one and at worst 35% (17 crystals), and the entropy, which lacks the spins' part, up to 22% too low (4)."}, "notes": ["The force constants are from frozen waves at 8 distinct wavevectors, on a superlattice that is at least 9 Å across.", "The LO–TO splitting is from Born charges and ε∞ found by perturbation theory with PBEsol+U, on the crystal as relaxed in PBEsol+U, with a U of 2.8 eV on Cr, so the longitudinal modes and the highest frequency are less sure than the rest.", "The optical frequencies at Γ are without the shift of the longitudinal modes.", "The sums over the modes are given whether or not the crystal survives to each temperature, and leave out anharmonicity, thermal expansion and the spins' part.", "An instability between the calculated wavevectors could be missed, as could a weak one to a uniform strain.", "The Debye temperature is that of a Debye spectrum with the same mean frequency, and can lie far from the usual one, which rests on the sound waves.", "The dispersion's lines are in the reciprocal axes of the conventional cell, and run from Γ up to the wave that doubles the primitive cell. A point with * is interpolated, which is least sure for the lowest branches, and can make a real mode imaginary. At ζ = 0 the longitudinal modes have their shift for that direction. On a superlattice under 10 Å across, a low mode with * can be off by half or more, as one was in our test of HfVGe. Here the interpolation may well make the lowest modes too soft.", "Wavevectors q are in the reciprocal axes of the conventional cell.", "The remaining notes are on the crystal's structure and ground state.", "In our tests on five chlorides and bromides, the gap in r²SCAN with a U was up to 1.5 eV too narrow. We have tested no fluoride, whose gap may be several eV too narrow.", "r²SCAN+U+rVV10 can choose the wrong magnetic order, or give one to a crystal that really has none."], "caution": "Some of these results are doubtful; see the notes after them.", "structure": {"cell": {"a": 4.799, "b": 5.157, "c": 8.349, "alpha": 105.43, "beta": 90.03, "gamma": 116.75}, "sites": [["Zn", "1a", 0, 0, 0], ["Cr", "2i", 0.2628, 0.4891, 0.7353], ["F", "2i", -0.0009, 0.2662, 0.8629], ["F", "2i", 0.0079, 0.7306, 0.4424], ["F", "2i", 0.0645, 0.7238, 0.7968], ["F", "2i", 0.4311, 0.2562, 0.7114], ["F", "2i", 0.4618, 0.2611, 0.0669], ["F", "2i", 0.5042, 0.7361, 0.6349]], "relaxed_in": "r²SCAN+U+rVV10 (U = 1 eV on Cr)", "starting_structure": "a calculated one from the Materials Project"}, "values": {"has_imaginary_modes": false, "highest_frequency_cm-1": 794, "optical_frequencies_at_gamma_cm-1": [82, 89, 91, 98, 103, 108, 122, 127, 145, 163, 172, 176, 201, 204, 207, 232, 232, 250, 298, 306, 316, 323, 330, 330, 336, 337, 352, 366, 376, 377, 406, 459, 459, 499, 588, 644, 700, 707, 713, 716, 728, 774], "highest_longitudinal_frequency_at_gamma_cm-1": 794, "frequencies_at_zone_boundary_cm-1": {"q = (0, 0, 1/2)": [31, 39, 54, 70, 72, 85, 102, 106, 109, 112, 128, 145, 163, 175, 185, 191, 204, 208, 231, 239, 262, 298, 304, 318, 323, 325, 332, 337, 346, 350, 373, 376, 378, 410, 456, 459, 502, 637, 643, 703, 706, 715, 720, 774, 776], "q = (1/2, 0, 0)": [54, 62, 79, 82, 90, 95, 100, 105, 116, 116, 139, 145, 149, 168, 180, 195, 207, 212, 226, 231, 245, 299, 312, 315, 319, 327, 335, 336, 347, 348, 368, 375, 381, 402, 447, 501, 533, 601, 613, 707, 714, 731, 736, 761, 764], "q = (0, 1/2, 1/2)": [57, 71, 77, 80, 90, 99, 105, 107, 115, 119, 142, 148, 157, 168, 179, 183, 211, 219, 234, 239, 254, 308, 313, 315, 318, 330, 334, 336, 340, 354, 355, 363, 387, 437, 444, 495, 532, 591, 601, 716, 716, 733, 737, 758, 773], "q = (1/2, 0, 1/2)": [59, 69, 69, 88, 90, 92, 104, 107, 110, 116, 140, 145, 148, 169, 175, 188, 208, 214, 225, 235, 251, 297, 307, 314, 320, 330, 332, 336, 347, 352, 368, 375, 381, 404, 448, 501, 534, 601, 610, 706, 715, 719, 737, 752, 774], "q = (1/2, 1/2, 1/2)": [64, 72, 74, 81, 87, 96, 106, 107, 116, 118, 126, 158, 160, 181, 182, 195, 208, 214, 224, 245, 250, 304, 310, 313, 323, 324, 336, 336, 347, 350, 361, 365, 390, 442, 459, 496, 554, 577, 616, 700, 718, 728, 730, 758, 783], "q = (0, 1/2, 0)": [65, 68, 73, 75, 89, 99, 102, 109, 116, 121, 131, 152, 155, 171, 183, 190, 210, 215, 238, 238, 252, 304, 313, 315, 323, 323, 335, 335, 345, 351, 355, 364, 387, 436, 441, 496, 537, 587, 602, 709, 713, 723, 734, 755, 792], "q = (1/2, 1/2, 0)": [67, 68, 76, 77, 88, 89, 107, 108, 113, 125, 138, 155, 156, 171, 190, 197, 204, 217, 224, 240, 251, 305, 310, 318, 321, 327, 331, 334, 349, 349, 360, 365, 390, 442, 457, 496, 559, 594, 600, 704, 715, 735, 740, 753, 772]}, "dispersion_cm-1": {"(ζ, 0, 0)": {"ζ = 0": [0, 0, 0, 82, 89, 91, 98, 103, 108, 122, 127, 147, 163, 172, 187, 201, 207, 213, 232, 232, 253, 298, 306, 316, 323, 330, 332, 336, 343, 352, 366, 376, 385, 406, 459, 459, 541, 590, 644, 700, 712, 716, 727, 774, 780], "ζ = 1/4*": [37, 43, 70, 75, 87, 96, 100, 104, 110, 121, 133, 148, 157, 168, 183, 198, 203, 213, 218, 243, 247, 298, 310, 314, 324, 327, 331, 342, 346, 348, 360, 379, 385, 403, 454, 480, 538, 591, 634, 705, 713, 728, 730, 758, 777], "ζ = 1/2": [54, 62, 79, 82, 90, 95, 100, 105, 116, 116, 139, 145, 149, 168, 180, 195, 207, 212, 226, 231, 245, 299, 312, 315, 319, 327, 335, 336, 347, 348, 368, 375, 381, 402, 447, 501, 533, 601, 613, 707, 714, 731, 736, 761, 764]}, "(0, ζ, 0)": {"ζ = 0": [0, 0, 0, 82, 90, 91, 101, 103, 108, 122, 127, 152, 164, 172, 187, 201, 204, 207, 232, 232, 264, 306, 310, 317, 323, 330, 334, 336, 338, 352, 366, 376, 377, 406, 459, 477, 513, 593, 644, 700, 712, 716, 725, 774, 789], "ζ = 1/4*": [38, 45, 71, 77, 92, 96, 102, 105, 113, 114, 137, 151, 155, 171, 184, 195, 206, 213, 222, 245, 260, 309, 310, 313, 323, 325, 334, 335, 343, 350, 360, 368, 383, 419, 448, 493, 519, 587, 630, 705, 713, 724, 729, 760, 791], "ζ = 1/2": [65, 68, 73, 75, 89, 99, 102, 109, 116, 121, 131, 152, 155, 171, 183, 190, 210, 215, 238, 238, 252, 304, 313, 315, 323, 323, 335, 335, 345, 351, 355, 364, 387, 436, 441, 496, 537, 587, 602, 709, 713, 723, 734, 755, 792]}, "(0, 0, ζ)": {"ζ = 0": [0, 0, 0, 82, 90, 91, 98, 103, 108, 122, 127, 145, 167, 172, 176, 201, 204, 207, 232, 238, 256, 299, 306, 317, 323, 330, 331, 336, 344, 352, 371, 376, 378, 406, 459, 459, 501, 632, 644, 700, 708, 716, 719, 774, 775], "ζ = 1/4*": [21, 25, 34, 77, 80, 91, 101, 103, 110, 117, 127, 146, 166, 175, 176, 199, 203, 207, 231, 239, 258, 298, 305, 319, 321, 328, 332, 337, 345, 351, 372, 376, 378, 408, 457, 459, 501, 634, 644, 701, 707, 716, 719, 774, 776], "ζ = 1/2": [31, 39, 54, 70, 72, 85, 102, 106, 109, 112, 128, 145, 163, 175, 185, 191, 204, 208, 231, 239, 262, 298, 304, 318, 323, 325, 332, 337, 346, 350, 373, 376, 378, 410, 456, 459, 502, 637, 643, 703, 706, 715, 720, 774, 776]}}, "density_of_states": {"bin_width_cm-1": 40, "percent_of_modes": [1, 7, 13, 7, 8, 7, 4, 7, 13, 6, 2, 3, 2, 2, 2, 2, 0, 4, 6, 3]}, "mean_frequency_cm-1": 324, "mean_frequency_by_element_cm-1": {"Zn": 179, "Cr": 395, "F": 325}, "debye_temperature_of_the_mean_frequency_K": 622, "widest_gap_cm-1": 52, "branch_groups": [{"branches": 21, "range_cm-1": [0, 266], "kinetic_energy_percent": {"F": 78, "Zn": 12}}, {"branches": 12, "range_cm-1": [295, 391], "kinetic_energy_percent": {"F": 83, "Cr": 14}}, {"branches": 4, "range_cm-1": [401, 561], "kinetic_energy_percent": {"F": 96}}, {"branches": 2, "range_cm-1": [577, 647], "kinetic_energy_percent": {"F": 85, "Cr": 15}}, {"branches": 6, "range_cm-1": [699, 794], "kinetic_energy_percent": {"F": 70, "Cr": 30}}], "zero_point_energy_meV_per_atom": 60.3, "vibrational_free_energy_meV_per_atom": {"50 K": 60, "100 K": 58, "200 K": 46, "298 K": 26, "600 K": -73, "1000 K": -259}, "vibrational_entropy_J_per_K_mol_atoms": {"50 K": 2.2, "100 K": 6.9, "200 K": 15.9, "298 K": 23.1, "600 K": 38.4, "1000 K": 50.6}, "isochoric_heat_capacity_J_per_K_mol_atoms": {"50 K": 4.3, "100 K": 9.6, "200 K": 16.4, "298 K": 19.8, "600 K": 23.3, "1000 K": 24.3}, "isochoric_specific_heat_at_298_K_J_per_g_K": 0.746, "mean_on_site_force_constant_N_per_m": {"Zn": 163, "Cr": 689, "F": 165}, "rms_displacement_along_one_axis_at_298_K_Å": null, "rms_displacement_along_one_axis_at_0_K_Å": null, "rms_displacement_by_axis_at_298_K_Å": null}, "ground_state": {"method": "r²SCAN+U+rVV10", "program": "dft", "energy_above_hull_meV_per_atom": 0, "magnetic_order": "ferromagnetic", "kind_of_order_is_decided_in_this_method": false}, "notes_on_the_results": {"notes": ["No mode is imaginary at the wavevectors that were calculated. Between them the interpolation dips to 19i cm⁻¹ in a few modes, which is probably its own error. Calculated directly at q = (−1/6, 1/6, 1/6), where it gave 17i, the lowest mode is 29 cm⁻¹.", "The zone's boundary is listed only where a wave doubles the cell. The softest mode there has 56% of its kinetic energy on F, 25% on Cr and 19% on Zn.", "The displacements are unsettled and may be far off, and the sums at 50 to 200 K are less sure than the rest, since they rest on the longest waves, which the interpolation makes too soft.", "The forces are those of its calculated ferromagnetic order at 0 K.", "The remaining notes are on the crystal's structure and ground state.", "The magnetic order is undecided, since the lowest states are too close to rank with confidence."]}, "run_times": {"this_property": ["r²SCAN+U+rVV10 single point, 241 runs (spin-polarised): from 38 s (15 atoms, 384 k-points) to 10 min (90 atoms, 56 k-points) on 16 vCPUs (AMD EPYC), summing to 11 h.", "PBEsol+U single point, 4 runs (15 atoms, spin-polarised): from 9 s (32 k-points, light settings) to 17 s (60 k-points) on 4 vCPUs (AMD EPYC), summing to 51 s.", "PBEsol+U single point (15 atoms, 256 k-points, spin-polarised): 25 s on 16 vCPUs (AMD EPYC).", "PBEsol+U search for the lowest filling of the orbitals, 2 runs (15 atoms, 18 k-points, spin-polarised, light settings): 8 s to 2.2 min each on 4 vCPUs (AMD EPYC).", "PBEsol+U relaxation, 3 runs (15 atoms, spin-polarised): from 13 s (108 k-points, 2 steps) to 55 s (108 k-points, 15 steps) on 16 vCPUs (AMD EPYC), summing to 90 s.", "PBEsol+U single point with band energies, 2 runs (15 atoms, 196 k-points, spin-polarised): 17 s (bands at 37 k-points) and 35 s (bands at 326 k-points) on 16 vCPUs.", "PBEsol+U DFPT permittivity and Born charges with their ground state (15 atoms, 108 k-points, further k-points of its own for the field's response, spin-polarised): 98 s on 16 vCPUs (AMD EPYC).", "phonopy, phonon spectrum and thermal properties from given force constants (15 atoms): 8 s on 4 vCPUs (AMD EPYC).", "phonopy, phonon density of states from given force constants (15 atoms): 4 s on 4 vCPUs (AMD EPYC).", "phonopy, phonon dispersion from given force constants (15 atoms): 1 s on 4 vCPUs (AMD EPYC).", "Together these used 174 vCPU-hours."]}}